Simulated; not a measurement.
{"what": "Decomposition of TiI4 in the gas", "formula": "TiI4", "about": "The first step by which one uncharged molecule falls into two, in the gas, which competes with atomic layer deposition. Routes of several steps, chains of radicals, reactions between molecules and those on surfaces weren't searched, and any of them can be far faster. The molecule is a precursor, a co-reactant or a possible by-product of a cycle that deposits a conductor, and may never have been made. Formulas show which atoms are joined, and no multiple bonds.", "method": {"program": "The DFT code, in Gaussian basis sets, with all electrons and scalar relativity (X2C), but for the values that are marked as in plane waves.", "search": "The learned potential OrbMol-v2 searched each species' shapes, conformers and spins. It also ranked the breaking of every bond outside a ring, and the usual eliminations, in which an atom or group moves through a ring of up to six to another that then leaves. It sought the saddles of up to six with low products. DFT followed the loss of each ligand from a metal, and what the potential found likeliest of the rest. Retro-ene steps, those that break two bonds of a ring, and most within one alkyl group weren't searched.", "structures": "The lowest few forms of each low spin, and the saddles, were relaxed in PBE0-D3(BJ), which also gave the harmonic vibrations. That used x2c-TZVPPall on C and H, and the energies' basis on other atoms.", "energies": "Single points on those structures, each with a search for lower electronic states, in x2c-TZVPPall (quadruple zeta from K on) with added diffuse functions, and with no counterpoise correction. Open shells are unrestricted, and so is a singlet where that lowers it. Each species has the spin that is lowest in ωB97M-V, which is the main method, and a saddle has the molecule's. ωB97M(2) is a double hybrid, which can fail badly for a partly filled d shell.", "CCSD(T)": "On restricted Hartree–Fock orbitals, in x2c-TZVPPall, plus MP2's change on going to x2c-QZVPPall with added diffuse functions. Hf to Hg instead have cc-pwCVTZ-PP and cc-pwCVQZ-PP, with core potentials. The valence is correlated, with any shells just under it. It isn't extrapolated to a complete basis.", "plane_waves": "Four functionals that are used on metals' surfaces are shown for comparison, and enter no rate. They are PAW single points on the same structures and spins, with 10 Å or more between periodic images, and cutoffs centred on 510 or 570 eV. RPBE has no dispersion, and optB88-vdW is close kin to rev-vdW-DF2, so their agreement shows little.", "thermal_terms": "An ideal gas of rigid rotors with unscaled harmonic vibrations, in one conformer. The entropy of modes under about 100 cm⁻¹ is damped by Grimme's formula. All the methods share these terms, and the spin–orbit shift.", "charges_and_bond_orders": "Intrinsic charges come from the DFT code's own form of intrinsic atomic orbitals, and bond orders are Wiberg–Mayer indices in similar orbitals.", "rates": "A channel with a saddle has transition-state theory's rate, with no tunnelling. One without is a rough ceiling, as no path was calculated: the equilibrium constant, times the rate at which its products would rejoin at every collision of hard spheres 5 Å across. That ceiling and kT/h cap every channel. A barrier to rejoining, a change of spin or the need to line up can make the real rate lower by powers of ten. Each is then slowed to 100 Pa of N2 by Lindemann and Hinshelwood's formula, with strong collisions and harmonic states. They're forward rates alone, and an error of 10 kJ/mol changes one 8-fold at 300 °C. The shared entropies' error can be tenfold too, and isn't in the spread."}, "check_against_measurements": "On 30 measured transition metals' bond enthalpies (nearly all to F, Cl or methyl, and none of them to Zr or Hf), ωB97M-V is off by a mean of 18 kJ/mol (4.8%), and passes the marks that were set beforehand. On 19 measured enthalpies of splitting dimers (halides of Li, Na, K, Al, Ga, In, Sn and Fe, and Al2Me6), ωB97M-V is off by a mean of 5 kJ/mol (3.1%), and passes the marks that were set beforehand. Its cases on iron's chlorides hadn't all given a value. Those had too few cases like this molecule's fastest channel to check it. Against 5 measured rates of silanes' and aluminium alkyls' eliminations at high pressure, the rates were off by a mean factor of 18.1 in ωB97M-V, 19.8 in PBE0-D3(BJ) and 86.0 in r²SCAN-D4. As free-energy barriers, in ωB97M-V, 8 differences between them of over 0.2 eV (0.68 on average) were 29% off, and 100% had the right sign. So ωB97M-V missed our pass mark (tenfold, with differences under 50% off and 85% right in sign). No transition metal's rate was checked, nor the slowing at low pressure.", "searched": {"starts_of_the_molecule": 20, "channels_ranked_by_the_learned_potential": 2, "saddles_sought": 0, "saddles_that_it_found": 0}, "doubts": ["Some of these results are doubtful; see the notes after them."], "channels": [{"reaction": "TiI4 → TiI3 + I", "how": "a ligand leaves the metal", "products_less_the_molecule": {"enthalpy_at_298_K_kJ_per_mol": {"ωB97M-V": 189.7, "PBE0-D3(BJ)": 229.2, "r²SCAN-D4": 257.4, "ωB97M(2)": 263.1, "CCSD(T)": 249.1}, "agreement": "They agree on its sign, and span 73 kJ/mol, or 39% of ωB97M-V's.", "the_same_in_plane_waves": {"rev-vdW-DF2": 278.6, "r²SCAN+rVV10": 261.4, "optB88-vdW": 275.5, "RPBE": 236.8}, "spin–orbit_shift_within_those_kJ_per_mol (self-consistent two-component PBE0's)": -29.6, "PBE0-D3(BJ)_entropy_at_298_K_and_1_bar_J_per_mol_K": 152}, "ceiling_on_the_forward_rate_at_300_°C": {"log10_per_s_in_100_Pa_of_N2": {"ωB97M-V": -2.7, "PBE0-D3(BJ)": -5.7, "r²SCAN-D4": -7.9, "ωB97M(2)": -8.3, "CCSD(T)": -7.2}, "in_ωB97M-V": {"at_high_pressure": {"log10_per_s": 0.4, "Arrhenius_energy_kJ_per_mol": 190, "log10_of_the_prefactor_per_s": 17.7}, "log10_of_the_share_of_10_Pa_of_this_reactant_that_this_step_alone_would_split_at_equilibrium": -2.6}}}], "oligomers": {"Ti2I8 → 2 TiI4": {"enthalpy_at_298_K_kJ_per_mol": {"ωB97M-V": 19.7, "PBE0-D3(BJ)": 24.1, "r²SCAN-D4": 11.3, "ωB97M(2)": 20.6, "CCSD(T)": 22.5}, "agreement": "They agree on its sign, and span 13 kJ/mol, or 65% of ωB97M-V's.", "the_same_in_plane_waves": {"rev-vdW-DF2": 11.1, "r²SCAN+rVV10": 14.0, "optB88-vdW": 17.3, "RPBE": -20.6}, "spin–orbit_shift_within_those_kJ_per_mol (self-consistent two-component PBE0's)": 0.3, "PBE0-D3(BJ)_entropy_at_298_K_and_1_bar_J_per_mol_K": 148}, "log10_of_the_share_of_formula_units_that_are_single_in_10_Pa": {"100 °C": {"ωB97M-V": 0.0, "PBE0-D3(BJ)": 0.0, "r²SCAN-D4": 0.0, "ωB97M(2)": 0.0, "CCSD(T)": 0.0}, "200 °C": {"ωB97M-V": 0.0, "PBE0-D3(BJ)": 0.0, "r²SCAN-D4": 0.0, "ωB97M(2)": 0.0, "CCSD(T)": 0.0}, "300 °C": {"ωB97M-V": 0.0, "PBE0-D3(BJ)": 0.0, "r²SCAN-D4": 0.0, "ωB97M(2)": 0.0, "CCSD(T)": 0.0}, "400 °C": {"ωB97M-V": 0.0, "PBE0-D3(BJ)": 0.0, "r²SCAN-D4": 0.0, "ωB97M(2)": 0.0, "CCSD(T)": 0.0}}}, "these_channels_together": {"conditions": "10 Pa of the vapour in 100 Pa of N2. In ωB97M-V at 300 °C the fastest is TiI4 → TiI3 + I, which has only a ceiling. Each channel is weighted by the share of the formula units that are in its reactant.", "fastest_of_them_at_300_°C": "the same in every method", "log10_of_the_ceiling_on_the_forward_rate_per_s": {"100 °C": {"ωB97M-V": -10.7, "PBE0-D3(BJ)": -15.6, "r²SCAN-D4": -19.2, "ωB97M(2)": -20.0, "CCSD(T)": -18.2}, "200 °C": {"ωB97M-V": -5.8, "PBE0-D3(BJ)": -9.5, "r²SCAN-D4": -12.3, "ωB97M(2)": -12.8, "CCSD(T)": -11.4}, "300 °C": {"ωB97M-V": -2.7, "PBE0-D3(BJ)": -5.7, "r²SCAN-D4": -7.9, "ωB97M(2)": -8.3, "CCSD(T)": -7.2}, "400 °C": {"ωB97M-V": -0.6, "PBE0-D3(BJ)": -3.1, "r²SCAN-D4": -4.9, "ωB97M(2)": -5.2, "CCSD(T)": -4.3}}, "spread_across_methods_in_powers_of_ten": {"100 °C": 9.3, "200 °C": 7.0, "300 °C": 5.6, "400 °C": 4.6}, "°C_at_which_the_ceiling_on_the_forward_rate_reaches_0.01_per_s": {"ωB97M-V": 330, "PBE0-D3(BJ)": 455, "r²SCAN-D4": 540, "ωB97M(2)": 560, "CCSD(T)": 515}, "°C_at_which_TiI4 → TiI3 + I_alone_would_split_1%_of_10_Pa_of_its_reactant_at_equilibrium": {"ωB97M-V": 340, "PBE0-D3(BJ)": 465, "r²SCAN-D4": 555, "ωB97M(2)": 575, "CCSD(T)": 530}}, "species": [{"species": "TiI4", "spin_in_ωB97M-V": "singlet", "in_PBE0-D3(BJ)": {"ligands": [{"ligand": "I", "count": 4, "distances_Å": {"Ti–I": [2.528]}, "summed_bond_order": 1.17, "intrinsic_charge_e": -0.21}], "centre's_charge_e": {"intrinsic": 0.85, "Bader": 1.71}, "dipole_moment_D": 0.0, "highest_filled_level_eV": -7.77, "orbital_gap_eV": 4.16, "zero_point_energy_kJ_per_mol": 8.7, "entropy_at_298_K_J_per_mol_K": 411, "atoms_Å": "Ti 0.000 0.000 0.000; I 2.131 -1.225 0.592; I -1.790 -0.567 1.692; I -0.762 -0.704 -2.305; I 0.423 2.492 0.026"}}, {"species": "Ti2I8", "spin_in_ωB97M-V": "singlet", "in_PBE0-D3(BJ)": {"ligands": [{"ligand": "I", "count": 8, "distances_Å": {"Ti–I": [2.528]}, "summed_bond_order": 1.17, "intrinsic_charge_e": -0.21}], "distances_from_the_first_centre_to_the_others_Å": [5.599], "first_centre's_charge_e": {"intrinsic": 0.84, "Bader": 1.71}, "atoms_Å": "Ti 0.000 0.000 0.000; I 2.096 0.994 -1.003; I -2.030 1.021 -1.104; I -0.047 0.470 2.486; I -0.011 -2.495 -0.393; Ti -4.410 -3.440 0.259; I -3.800 -1.626 1.908; I -6.844 -4.055 0.550; I -2.974 -5.483 0.668; I -4.038 -2.586 -2.090"}}, {"species": "TiI3", "spin_in_ωB97M-V": "doublet", "spins_relaxed_in_DFT": ["doublet"], "in_PBE0-D3(BJ)": {"ligands": [{"ligand": "I", "count": 3, "distances_Å": {"Ti–I": [2.551]}, "summed_bond_order": 1.07, "intrinsic_charge_e": -0.32}], "centre's_charge_e": {"intrinsic": 0.97, "Bader": 1.57}, "atoms_Å": "Ti 0.000 0.000 0.000; I 0.589 -0.789 2.354; I -2.365 -0.323 -0.899; I 1.776 1.116 -1.453"}}, {"species": "I", "spin_in_ωB97M-V": "doublet"}], "relaxed_again_in_plane_waves": {"method": "From the same search, relaxed in rev-vdW-DF2 with the spin held, and with vibrations by finite differences. Its entropy is harmonic, at 1 bar, with softer modes raised to 50 cm⁻¹.", "species": [{"species": "TiI4", "in_rev-vdW-DF2": {"spin": "singlet", "entropy_at_298_K_J_per_mol_K": 434, "wavenumbers_cm⁻¹_(imaginary_as_negative)": "48 48 63 63 63 157 319 319 319"}}, {"species": "Ti2I8", "in_rev-vdW-DF2": {"spin": "singlet", "entropy_at_298_K_J_per_mol_K": 720, "wavenumbers_cm⁻¹_(imaginary_as_negative)": "6 10 12 16 17 19 48 48 49 50 61 62 62 63 63 63 156 156 315 316 318 320 321 321"}}]}, "notes_on_the_results": {"doubts": ["ωB97M-V's energy of TiI4 → TiI3 + I is 59 kJ/mol below CCSD(T)'s 280 (both electronic), so the main value is unsure."]}, "run_times": ["search over shapes, conformers and spins, with the learned potential OrbMol-v2, 3 runs (4 to 10 atoms): 15 to 70 s each on 4 vCPUs (AMD EPYC, Intel Xeon).", "rev-vdW-DF2 relaxations and vibrations in plane waves, in the DFT code (5 atoms): 395 s on 8 vCPUs (AMD EPYC).", "single points in four functionals in plane waves, in the DFT code, 4 runs (1 to 5 atoms): 71 to 297 s each on 8 vCPUs (AMD EPYC).", "rev-vdW-DF2 relaxations and vibrations in plane waves, in the DFT code (10 atoms): 1,909 s on 16 vCPUs (AMD EPYC).", "single points in four functionals in plane waves, in the DFT code, 2 runs (10 atoms): 129 to 151 s each on 16 vCPUs (AMD EPYC).", "PBE0-D3(BJ) relaxations and vibrations, in the DFT code (5 atoms): 792 s on 8 vCPUs (AMD EPYC).", "single points in four functionals, with PBE0's charges and bond orders, in the DFT code (5 atoms): 82 s on 8 vCPUs (AMD EPYC).", "survey of the ways to fall apart, with the learned potential OrbMol-v2 (5 atoms): 16 s on 4 vCPUs (AMD EPYC).", "PBE0 single points without and with spin–orbit coupling, in the DFT code, 3 runs (1 to 5 atoms): 5 to 90 s each on 4 vCPUs (AMD EPYC).", "CCSD(T) in a triple-zeta basis, and MP2 in a quadruple-zeta one, in the DFT code, 2 runs (4 to 5 atoms): 82 to 549 s each on 16 vCPUs (AMD EPYC).", "PBE0-D3(BJ) relaxations and vibrations, in the DFT code (10 atoms): 2,438 s on 16 vCPUs (AMD EPYC).", "single points in four functionals, with PBE0's charges and bond orders, in the DFT code (10 atoms): 228 s on 16 vCPUs (AMD EPYC).", "PBE0 single points without and with spin–orbit coupling, in the DFT code (10 atoms): 25 s on 16 vCPUs (AMD EPYC).", "CCSD(T) in a triple-zeta basis, and MP2 in a quadruple-zeta one, in the DFT code (10 atoms): 57 s on one H200.", "PBE0-D3(BJ) relaxations and vibrations, in the DFT code, 2 runs (1 to 4 atoms): 8 to 2,522 s each on 4 vCPUs (AMD EPYC).", "single points in four functionals, with PBE0's charges and bond orders, in the DFT code, 2 runs (1 to 4 atoms): 8 to 250 s each on 4 vCPUs (AMD EPYC).", "CCSD(T) in a triple-zeta basis, and MP2 in a quadruple-zeta one, in the DFT code (1 atoms): 5 s on 4 vCPUs (AMD EPYC)."]}